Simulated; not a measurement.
{"formula": "Ba2Pt", "space_group": "P-3m1", "property": "orbital make-up of the electronic states", "method": {"name": "r²SCAN+rVV10, with Löwdin's projections of the states", "program": "our DFT code", "known_error": "In our tests on 61 crystals, our DFT code and VASP agreed within 0.05 eV on a centre and 1 point on a share nine times in ten, but another choice of orbitals often changes a share by 10 to 60% of itself, and typically moves a centre by 0.1 eV, or by 0.3 for an early metal's d and 0.7 for a metal's p."}, "notes": ["Our DFT code projects the states on free atoms' orbitals, made orthogonal by Löwdin's method, and our own script averages over energy, so counts and shares are approximate.", "A shell's centre is the mean energy of the middle 80% of its filled states, over all its element's atoms, and its marks are the means around their 10% and 90% points. Its count includes its share of the bonds, so a formally empty shell has one too.", "Energies are from the Fermi level, and states are counted down to −12 eV, or −17 for Ba 5p. A shell may have gaps between its marks, so its centre is a mean and needn't be a level. Weight in a distant band can pull a mark far out, and the centre too.", "Densities of states are of both spins, and are converged to about 5%, except beside narrow peaks and in dips. Those at the Fermi level are averaged over about 0.1 eV, so beside a steep edge they take in its tail.", "The rest of the states lies in shells that aren't named, such as most elements' outer s, or in no orbital, as between the atoms. Most metals' empty p shells aren't projected on, so their neighbours' counts and shares take in part of that weight.", "The empty d shell of Ba is projected on for the shares, and not for the counts.", "The d shell of Ba is wide enough to take in part of the neighbours' states, so its weight at the Fermi level can be too high.", "These states are calculated without spin–orbit coupling, which would split Ba 5p and Pt 5d."], "values": {"filled_shells": {"Ba 5p": {"electrons_per_atom": 6.0, "centre_eV": -14.12, "lower_mark_eV": -14.4, "upper_mark_eV": -14.0}, "Pt 5d": {"electrons_per_atom": 9.5, "centre_eV": -2.96, "lower_mark_eV": -3.3, "upper_mark_eV": -2.7}}, "states_at_the_fermi_level_per_eV_per_atom": 0.44, "mean_states_per_eV_per_atom_in_ranges_from_the_fermi_level": {"−1.5 to 0 eV": 0.44, "−0.3 to 0 eV": 0.43, "0 to 0.3 eV": 0.53, "0 to 1.5 eV": 1.15}, "shares_at_the_fermi_level_percent": {"Ba 5d": 66, "Pt 5d": 2, "the rest": 32}, "states_at_the_fermi_level_per_eV_per_atom_of_its_element": {"Ba 5d": 0.44, "Pt 5d": 0.031}}, "structure": {"cell": {"a": 4.537, "c": 7.51}, "sites": [["Ba", "2d", "1/3", "2/3", 0.2238], ["Pt", "1a", 0, 0, 0]], "relaxed_in": "r²SCAN+rVV10", "starting_structure": "a calculated one from the Alexandria database"}, "ground_state": {"method": "r²SCAN+rVV10", "program": "our DFT code", "energy_above_hull_meV_per_atom": 0, "magnetic_order": "none"}, "notes_on_the_results": {"notes": ["Within 1.5 eV of the Fermi level the density of states, per eV and atom and averaged over about 0.1 eV, is highest (2.54) at +1.20 eV. Within 1.5 eV of the Fermi level it is lowest (0.060) at the lower end of that range."]}, "run_times": {"this_property": ["Our DFT code, r²SCAN+rVV10 single point with density of states, 2 runs (3 atoms, 405 k-points, 2,601-point k-mesh for the density of states): 19 to 24 s each on 4 vCPUs (AMD EPYC).", "Of these, the runs added for the analysis of the shells (methods run: r²SCAN+rVV10) used 96 vCPU-seconds.", "Of these, the runs added for the analysis of the Fermi level (methods run: r²SCAN+rVV10) used 76 vCPU-seconds.", "A calculation may also rest on runs that weren't added for it."]}}